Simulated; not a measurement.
{"formula": "PbBiInCl6", "space_group": "P-31c", "property": "orbital make-up of the electronic states", "method": {"name": "r²SCAN+rVV10, with Löwdin's projections of the states", "program": "our DFT code", "known_error": "In our tests on 61 crystals, our DFT code and VASP agreed within 0.05 eV on a centre and 1 point on a share nine times in ten, but another choice of orbitals often changes a share by 10 to 60% of itself, and typically moves a centre by 0.1 eV, or by 0.3 for an early metal's d and 0.7 for a metal's p."}, "notes": ["Our DFT code projects the states on free atoms' orbitals, made orthogonal by Löwdin's method, and our own script averages over energy, so counts and shares are approximate.", "A shell's centre is the mean energy of the middle 80% of its filled states, over all its element's atoms, and its marks are the means around their 10% and 90% points. Its count includes its share of the bonds, so a formally empty shell has one too.", "Energies are from the valence-band top, and states are counted down to −17 eV. A shell may have gaps between its marks, so its centre is a mean and needn't be a level. Weight in a distant band can pull a mark far out, and the centre too.", "The shares of the highest filled and the lowest empty state are means over any states that are degenerate with them. Those within 0.3 eV can differ, since a flatter band nearby can outweigh that state.", "The rest of the states lies in shells that aren't named, such as most elements' outer s, or in no orbital, as between the atoms.", "These states are calculated without spin–orbit coupling, which would split Bi 6p, In 5p and Pb 6p.", "The remaining notes are on the crystal's structure and ground state.", "Without spin–orbit coupling, the gap in r²SCAN+rVV10 of a compound of Pb, Bi or Po can be far wider than the real one, as it is in PbTe and Bi₂Te₃.", "With spin–orbit coupling a gap in r²SCAN+rVV10 is usually too narrow, so it needn't be nearer the real one than the gap without."], "values": {"filled_shells": {"Pb 6s": {"electrons_per_atom": 2.0, "centre_eV": -6.97, "lower_mark_eV": -8.5, "upper_mark_eV": -1.5}, "Pb 6p": {"electrons_per_atom": 1.2, "centre_eV": null, "lower_mark_eV": null, "upper_mark_eV": -3.0}, "Bi 6s": {"electrons_per_atom": 2.0, "centre_eV": -10.06, "lower_mark_eV": -13.9, "upper_mark_eV": -2.7}, "Bi 6p": {"electrons_per_atom": 1.8, "centre_eV": null, "lower_mark_eV": null, "upper_mark_eV": -3.7}, "In 5s": {"electrons_per_atom": 1.9, "centre_eV": -2.08, "lower_mark_eV": -5.0, "upper_mark_eV": -0.4}, "In 5p": {"electrons_per_atom": 0.7, "centre_eV": null, "lower_mark_eV": null, "upper_mark_eV": -2.5}, "Cl 3p": {"electrons_per_atom": 5.4, "centre_eV": -2.98, "lower_mark_eV": -4.6, "upper_mark_eV": -1.8}}, "shares_within_0.3_eV_of_the_valence_band_top_percent": {"In 5s": 46, "Cl 3p": 45, "Bi 6s": 3, "Pb 6s": 2, "Bi 6p": 1, "Pb 6p": 1, "the rest": 2}, "shares_within_0.3_eV_of_the_conduction_band_bottom_percent": {"Bi 6p": 39, "Pb 6p": 24, "In 5p": 14, "Cl 3p": 10, "the rest": 12}, "shares_of_the_highest_filled_state_percent": {"Cl 3p": 48, "In 5s": 44, "Bi 6s": 3, "Pb 6s": 3, "the rest": 2}, "shares_of_the_lowest_empty_state_percent": {"Bi 6p": 36, "Pb 6p": 29, "In 5p": 17, "Cl 3p": 6, "the rest": 12}}, "structure": {"cell": {"a": 7.306, "c": 12.805}, "sites": [["Pb", "2c", "1/3", "2/3", 0.25], ["Bi", "2d", "2/3", "1/3", 0.25], ["In", "2b", 0, 0, 0], ["Cl", "12i", 0.0181, 0.3731, 0.6275]], "relaxed_in": "r²SCAN+rVV10", "starting_structure": "a calculated one from the Alexandria database"}, "ground_state": {"method": "r²SCAN+rVV10", "program": "our DFT code", "energy_above_hull_meV_per_atom": 110, "magnetic_order": "none"}, "notes_on_the_results": {"notes": ["Part of Pb 6p lies far down, among the s bands, which pull its lower mark down to −15.4 eV, and can pull its centre too, which comes out at −5.40 eV, so neither is given as a value.", "Part of Bi 6p lies far down, among the s bands, which pull its lower mark down to −15.3 eV, and can pull its centre too, which comes out at −5.73 eV, so neither is given as a value.", "Part of In 5p lies far down, among the s bands, which pull its lower mark down to −15.4 eV, and can pull its centre too, which comes out at −5.78 eV, so neither is given as a value."]}, "run_times": {"this_property": ["Our DFT code, r²SCAN+rVV10 single point with density of states (18 atoms, 48 k-points, 405-point k-mesh for the density of states): 40 s on 16 vCPUs (Intel Xeon)."]}}